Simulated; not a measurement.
{"property": "adsorption energy", "adsorbate": "N", "adsorbate_name": "nitrogen atom", "adsorbate_formula": "N", "surface": "bare NiO(100)", "series": ["Adsorption of single atoms on bare NiO(100), changing the element", "Adsorption of NHx on bare NiO(100), changing the number of H", "Adsorption of N on bare oxides, changing the oxide"], "definition": "The energy of the slab with one adsorbate, less those of the relaxed clean slab and the free adsorbate, so that a negative one means binding. It has no zero-point, thermal or spin–orbit term.", "method": "Plane-wave PAW DFT, with a dipole correction and Gaussian smearing of 0.01 eV, extrapolated to none. r²SCAN+rVV10 relaxed the slabs at a cutoff of 570 eV with the Γ point. rev-vdW-DF2, RPBE-D3 and HSE06-D3 are self-consistent single points on those structures, at 510 eV. D3 is the dftd3 library's, with zero damping for RPBE and Becke–Johnson damping for HSE06. The free adsorbate is in a box, at Γ. The DFT code's cutoffs are the middle of a smooth edge, and its single points have its search for lower electronic states. Its runs with the adsorbate are spin-polarised, with a free moment.", "slab": "The slab was cut from the bulk crystal, with 3 planes, of which the lowest is held. Its (111) planes of Ni have opposed moments, and the lattice is cubic, at that state's relaxed volume. Its back is bare and relaxed. Its cell has 48 Ni and 48 O, and one adsorbate on one side, which is 0.73 per nm².", "search": "The learned potential PET-MAD with D3 and another learned potential proposed poses from 128 starts and 8 further moves. DFT took a few steps in 6 trials, and went on to relax 2. The search didn't look for reactions with the surface or for sites beneath it, which may lie lower. Starts were put in contact, so a barrier may lie between the gas and a structure here.", "known_errors": "Against 25 measured energies of small molecules on bare MgO, TiO₂ and ZnO, r²SCAN+rVV10 passed our check. It missed them by 0.12 eV on average (20% of their mean), always binding too strongly, and changes between like cases by 0.08 eV (23%). The other methods' errors in the energies were 9% in rev-vdW-DF2, 17% in RPBE-D3, 24% in HSE06-D3 and 19% in ωB97M-V. None of those adsorbates was a radical or a reactive fragment, so this case counts as unchecked. In 76 adsorptions of molecules on silicon and, less often, its oxide and nitride, mostly weak ones, the mean differences from our values corrected to CCSD(T) were 8% (0.05 eV) for r²SCAN+rVV10, 10% for rev-vdW-DF2, 12% for ωB97M-V, 15% for RPBE-D3 and 17% for HSE06-D3. In 70 random cases, two searches that were at least as thorough as this one differed by over 0.05 eV in five (by up to 1.2 eV, or about 50%), and in a sixth only one of them found a minimum with the molecule whole. So a lower structure is missed in a few per cent or more. In 25 cases, 1.3 to 2 times the area moved the energy by 0.02 eV on average (1%), and 0.19 at most. In 27 cases on nine crystalline faces, a slab half as thick again moved it by 0.01 eV on average (1%) and 0.08 at most, but on rutile TiO₂(110) the thickness moved it by up to 0.3 eV (12%).", "notes": ["No Hubbard U is applied to Ni."], "adsorption_energy_eV": {"r²SCAN+rVV10": -2.48, "rev-vdW-DF2": -3.85, "RPBE-D3": -3.2, "HSE06-D3": -2.04}, "the_same_from_half_of_N2_eV": {"r²SCAN+rVV10": 2.31, "rev-vdW-DF2": 1.3, "RPBE-D3": 1.86, "HSE06-D3": 2.87}, "in_r²SCAN+rVV10": {"geometry": {"about": "A bond here is a distance within 0.4 Å of the sum of two covalent radii, or 0.3 Å with H.", "binding": "It is bonded to 3 Ni and 1 O of the surface. Within the slab 3 Ni–O bonds opened.", "bonds_to_the_surface": {"adsorbate N to surface Ni (which had bonds to 5 O)": {"ang": [1.87, 1.88], "bond_index_ICOBI": [0.46, 0.46]}, "adsorbate N to surface O (which had bonds to 5 Ni)": {"ang": [1.33], "bond_index_ICOBI": [1.17]}, "adsorbate N to surface Ni (which had bonds to 6 O)": {"ang": [2.08], "bond_index_ICOBI": [0.33]}}, "height_of_its_lowest_N_over_the_outermost_Ni_and_O_ang": 0.03, "largest_move_in_the_slab_but_for_H_ang": {"O": 0.96}, "shortest_distance_to_its_periodic_images_ang": 11.74}, "parts_of_the_energy_eV": {"straining_the_slab": 2.29, "joining_the_two_in_those_shapes": -4.77}, "rVV10's_term_within_the_whole_eV": -0.13, "bader_charges_e": {"net_on_the_adsorbate's_atoms": -0.49, "at_its_closest_bonds_before_and_after": {"surface Ni (which had bonds to 5 O)": [1.25, 1.21], "surface O (which had bonds to 5 Ni)": [-1.25, -0.72], "surface Ni (which had bonds to 6 O)": [1.25, 1.23]}}, "shift_of_the_vacuum_level_on_adsorption_eV": 0.06, "moments_muB": {"free_adsorbate": 3.0, "clean_slab": 0.0, "slab_with_the_adsorbate": 1.0, "of_which_on_the_adsorbate_by_hirshfeld": 0.4, "sum_of_the_slab's_atoms'_sizes_clean_and_covered": [77.9, 77.7]}, "vibrations": {"about": "Harmonic and unscaled. The slab is fixed but for atoms bonded to the adsorbate (unless 6.5 or more times as heavy as their partner), so some modes are partly the slab's. The zero-point change is with all of it fixed. The adsorbed list has only modes with over 12% of their kinetic energy on the adsorbate. Modes against the surface are rough, and those under 100 cm⁻¹ aren't listed.", "adsorbed_per_cm": [1133], "change_of_zero_point_energy_on_adsorption_eV": 0.12}, "other_relaxed_structures": [{"binding": "It is bonded to 2 Ni and 1 O of the surface.", "closest_bonds": ["adsorbate N to surface Ni (which had bonds to 5 O), 1.86 Å", "adsorbate N to surface Ni (which had bonds to 5 O), 1.86 Å"], "energy_from_the_same_zero_eV": -2.19}], "structure": {"about": "In Å, from the slab's nearest atom, with z along the outward normal.", "cell_ang": [[11.737, 0.0, 0.0], [0.0, 11.737, 0.0], [0.0, 0.0, 21.0]], "adsorbate": ["N 1.18 0.00 -0.63"], "nearest_atoms_of_the_slab": ["O 0.00 0.00 0.00", "Ni 2.23 -1.55 -0.71", "Ni 2.23 1.55 -0.71", "Ni 0.76 0.00 -2.68", "O 3.75 0.00 -0.71", "Ni -1.00 -1.54 -0.60", "Ni -1.00 1.54 -0.60", "O 2.18 -1.47 -2.75", "O 2.18 1.47 -2.75", "O 0.65 -2.95 -0.67", "O 0.65 2.95 -0.67", "O -0.74 -1.42 -2.67", "O -0.74 1.42 -2.67", "Ni 3.66 0.00 -2.74", "O -2.43 0.00 -0.69", "Ni 0.68 -2.92 -2.72", "Ni 0.68 2.92 -2.72", "O 3.62 -2.98 -0.68", "O 3.62 2.98 -0.68"]}}, "orbital_levels_from_the_vacuum_eV": {"about": "A thin slab's edges differ from a thick crystal's, and may be those of either face. An empty level within 1.2 eV of the vacuum is left out.", "r²SCAN+rVV10": {"clean_slab_over_the_whole_zone": {"highest_filled": -4.78, "lowest_empty": -2.9}, "free_adsorbate": {"highest_filled": -8.85, "lowest_empty": -3.11}, "with_the_adsorbate_on_the_mesh": {"highest_filled": -4.31, "lowest_empty": -3.23, "shares_of_those_on_the_adsorbate": [0.23, 0.28]}}, "HSE06": {"clean_slab_over_the_whole_zone": {"highest_filled": -5.59, "lowest_empty": -2.0}, "free_adsorbate": {"highest_filled": -9.79, "lowest_empty": -2.74}, "with_the_adsorbate_on_the_mesh": {"highest_filled": -5.0, "lowest_empty": -2.48, "shares_of_those_on_the_adsorbate": [0.3, 0.4]}}}, "runs_below": "They are those on the slab with its adsorbate, and any that ran out of memory. The references' had like inputs, and are left out with their warnings. The first steps were stopped after six on purpose, which the DFT code can call a failure.", "run_times": ["relaxations with a learned potential, and not DFT (97 atoms): 5 s on one shared H100.", "search for poses with the learned potential PET-MAD-S 1.6.0 and D3 (97 atoms): 569 s on 16 vCPUs (AMD EPYC).", "r²SCAN+rVV10 first steps from several poses in the DFT code, 2 runs (97 atoms): 462 to 598 s each on 8 vCPUs (AMD EPYC, Intel Xeon).", "r²SCAN+rVV10 forces at displaced structures, for vibrations, in the DFT code (97 atoms): 2,444 s on 8 vCPUs (Intel Xeon).", "r²SCAN+rVV10 single point, 2 runs (97 atoms): 340 to 458 s each on 8 vCPUs (AMD EPYC, Intel Xeon).", "rev-vdW-DF2 and RPBE single points (97 atoms): 297 s on 8 vCPUs (Intel Xeon).", "HSE06 single point (97 atoms): 1,934 s on 8 vCPUs (Intel Xeon)."]}